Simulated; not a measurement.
{"title": "A matched pair for the selective deposition of Ru: Ru(EtCp)₂, with EtOH as the inhibitor, on oxidised Cu and on SiOCH", "precursor": "Ru(EtCp)₂ [bis(ethylcyclopentadienyl)ruthenium]", "inhibitor": "EtOH [ethanol]", "co-reactant": "H₂ [hydrogen]", "series": ["Selective deposition: Ru(EtCp)₂ [bis(ethylcyclopentadienyl)ruthenium], after EtOH [ethanol], on two surfaces. The first is each member in turn, and the second is methylated amorphous SiO₂ (a model of SiOCH), with 2.8 Si–CH₃ and 1.4 OH per nm²", "Selective deposition: Ru(EtCp)₂ [bis(ethylcyclopentadienyl)ruthenium], after each inhibitor, on two surfaces. The first is Cu₂O(100) with 5.6 bridging OH per nm² (a model of copper's native oxide), and the second is methylated amorphous SiO₂ (a model of SiOCH), with 2.8 Si–CH₃ and 1.4 OH per nm²"], "method": "Plane-wave PAW DFT, on periodic slabs. Learned potentials quenched any glass and proposed the poses and paths, and r²SCAN+rVV10 refined the lowest, so it gives the structures, bond lengths and charges. The other functionals' energies are single points on those structures, with hybrids only where the slab has a gap. A lower pose or path may exist, and only a few sorts of first reaction were searched. On a layer those were up to three sorts at what is left of the surface, and one attack on the inhibitor.", "known_errors": "Such calculations failed our test of whether they predict a measured selectivity. A kinetic rule, which we fixed beforehand, turned their energies into a call of growth on one surface, on the other, or with no selectivity. It was right for 22 of 50 published cases (44%), where always saying “no selectivity” is right for 25. Of the 25 selective cases it got 6 and had 3 backwards, and it called 9 of the other 25 selective. Where all the functionals agreed it was right for 19 of 38. On 24 further cases it got 11, as does that same guess. This tests the slabs, the energies and that rule together, and says nothing of any one energy's accuracy. The simpler comparisons of rates that are given here weren't tested themselves, and neither they nor the methods' agreement should be read as a forecast of whether or where a film grows. Each surface is one small, ideal patch, which is taken to stay as it is. A rate is that of the most reactive site that was found, however scarce, so a face with few such sites can seem as reactive as one with many. Steps, grain boundaries, dirt, later reactions, the precursor's decomposition in the gas and the growth of nuclei are left out, so a ratio of first steps' rates isn't a film's selectivity. This method's transition states missed our check against measurements: r²SCAN+rVV10 put 18 of 19, mostly of small molecules on silicon and metals, lower against the gas than experiments do, and was off by 0.38 eV on average (76% of their mean size, or 3.7 decades in a rate at 250 °C), and rev-vdW-DF2 by 0.30 eV (59%). A second check judged r²SCAN+rVV10's mean errors by pass marks that we fixed beforehand. Its measurements are mostly of small molecules, and its desorptions mostly of weakly bound ones, near 200 K. The 55 free-energy barriers to desorption from metals were 22% off, mostly too high, which passes, but is no better than guessing one value for all (rev-vdW-DF2 was 30% off, mostly too low, and misses). Without Au and Ag r²SCAN+rVV10's error is 32%, which would miss. The 31 on bare oxides and graphite were 18% off, which passes (rev-vdW-DF2 was 29% off, and misses). The 20 prefactors of desorption were 1.5 decades off, mostly too high, which only just passes, but is no better than guessing one value for all. The 16 free-energy barriers to a first reaction on metals were 26% off, mostly too low, which misses (rev-vdW-DF2 was 26% off, mostly too low, and misses). The 14 free-energy barriers to a layer's decomposition on metals were 51% off, mostly too high, which misses, and is no better than guessing one value for all (rev-vdW-DF2 was 50% off, and misses). The worst was four times too high, in a perfect layer that left its fragments no free site, and 3 more layers gave no value. The 10 chances that a precursor reacts at a collision were 4.2 decades off, too high in 8, which misses, and is no better than guessing one value for all (rev-vdW-DF2 was 4.0 decades off, too high in 8, and misses). About half of those references are our estimates from the dose that saturates a face, whereas the calculation is for its best site. The 12 chances that H₂ or CH₄ reacts at a collision with a metal were 1.6 decades off, too high in 12, which passes (rev-vdW-DF2 was 1.0 decades off, too high in 10, and passes). The 43 full layers' densities were 27% off, which misses. On metals the outcome was right for 42 of 43 molecules that react on heating, and 18 of 27 that leave whole, which misses. Another 5 of its slowest cases hadn't ended. No rate was checked for a precursor of Mo, Ru or Hf, on a native oxide, or for any precursor on a layer. The SiOCH slab may not be in its lowest form. ", "definitions": "Energies are electronic ones, in eV, with no zero-point term. A binding energy, a top and a reaction energy count from the surface and the molecule apart, and are negative where they lie lower. A reaction's top is its highest saddle, or what stands in for one, and its products may lie higher still. Its barrier is that top above the whole molecule's bound state, as it's given. No barrier was searched between that state and the gas or a path's start, so the desorption barrier is taken as the binding's size. A reaction's values are those of the site where its path was followed, and its product may lie lower at another. A table of the fastest reaction's rates takes each method's own fastest at each temperature. But on a layer each reaction's way in from the gas was followed too, and gives the top where it's the harder step. A layer's loss counts from the intact layer, with any co-reactant apart. It's that of one of the better-held molecules, so a weaker one may go sooner, and the last ones later. A method that has no value for it is given r²SCAN+rVV10's in the fates. Those and the uptakes are a freshly dosed layer's, before any co-reactant. A star marks what is bound to the surface, and ·H a molecule or ligand that has taken up a hydrogen.", "rates": {"about": "Rates are by transition-state theory, from each named method's energies on r²SCAN+rVV10's structures, with a value for each temperature. The spread is the range of the methods' logarithms. rev-vdW-DF2 and optB88-vdW are close kin, so their agreement shows little. Gases are ideal, with their translation, rigid rotation, symmetry number and spin. Calculated vibrations are r²SCAN+rVV10's harmonic ones, of the whole molecule and of the surface's light atoms that it engages. A small imaginary one counts as real, and any under 50 cm⁻¹ is raised to that. Estimated vibrations come from a rule of ours, which turns a gas's rigid motions into soft vibrations and is fitted to calculated ones, so their prefactors are only typical ones. On 919 calculated states, most of them outside that fit, it misses the free energy's thermal part by 12% on average (about 13-fold in a rate at 280 °C), and by far more with bulky ligands, so it's shifted to match a like calculated state where there is one. For a bulky precursor that is bonded or reacting on an insulator's layer, that shift instead comes from fits of ours to how tightly its structure is held, made on about 4,000 calculated states. With each face left out in turn, they miss those states' thermal part by 5% on average (about threefold in a rate at 250 °C). They're less sure in the most crowded states, and at a top that is no saddle. Every site is taken to cover 0.2 nm², to match the calculated one, to ignore its neighbours and to trap each molecule that strikes it while it's empty. Desorption follows from that by detailed balance. “At once” marks a constant over kT/h, about 10¹³ s⁻¹, where this theory fails and no spread is given. A reaction's rate is how fast an unreacted site is converted for good, if that were its only reaction. A product can fall back until its by-product leaves, or until a further step uses it up, which is assumed to take a second. Only the time that a site spends unreacted is counted, so a rate can exceed that step's. A layer's group that leaves as a molecule counts as lost only once it's in the gas. The rate includes the wait for a molecule, so it can't exceed the collisions, and methods that all reach that limit may still differ on the barrier. Tunnelling, other conformers and a weakly bound molecule's free gliding are left out, so the spread isn't the whole error. These are single steps on an ideal face, and not rates of growth.", "celsius": [150, 250, 350], "pressures_Pa": {"precursor": 10, "inhibitor": 100, "co-reactant": 100}}, "surfaces": {"oxidised Cu": {"is": "Cu₂O(100) with 5.6 bridging OH per nm² (a model of copper's native oxide)", "note": "A real native oxide is disordered, can have Cu(II) at its top, and has the metal beneath it. This slab has none of those, and no Cu that lacks a bond.", "slab's_band_edges_from_the_vacuum_eV": {"r²SCAN+rVV10": {"highest_filled": -4.16, "lowest_empty": -3.0}, "HSE06-D3(BJ)": {"highest_filled": -4.9, "lowest_empty": -2.51}}}, "SiOCH": {"is": "methylated amorphous SiO₂ (a model of SiOCH), with 2.8 Si–CH₃ and 1.4 OH per nm²", "note": "This is one patch of 1.5 nm² of one glass, whose sites differ from each other and from other patches'. It has strained small rings, and hollows about 5 Å deep. Its methyls are all on top, where a real low-k film also has them inside, and often pores.", "slab's_band_edges_from_the_vacuum_eV": {"r²SCAN+rVV10": {"highest_filled": -7.73, "lowest_empty": -1.43}, "HSE06-D3(BJ)": {"highest_filled": -8.57, "lowest_empty": -1.24}}}}, "precursor_on_the_clean_surfaces": {"oxidised Cu": {"cell": "1.43 nm², 120 atoms before the gas, 1×1 k-points and 540 eV", "whole_molecule": {"held_by": "no bond or hydrogen bond, going by distances", "shortest_distances_Å": {"its H to the face's Cu": 2.47}, "bader_charge_of_the_bound_molecule_e": 0.0, "binding_energy_eV": {"r²SCAN+rVV10": -1.11, "rev-vdW-DF2": -0.87, "optB88-vdW": -1.17, "HSE06-D3(BJ)": -1.25, "spread": "0.38 eV (34%)"}, "vibrations": "calculated", "desorption": {"log10_prefactor_per_second_at_250_C": 17.7, "log10_rate_constant_per_second": {"r²SCAN+rVV10": [5.6, 8.0, 9.5], "rev-vdW-DF2": [8.5, 10.3, 11.5], "optB88-vdW": [5.0, 7.4, 9.1], "HSE06-D3(BJ)": [4.0, 6.6, 8.4], "spread": [4.5, 3.7, 3.1]}}}, "fastest_reaction_by_r²SCAN+rVV10_at_250_C": {"equation": "Ru(EtCp)₂ → C₁₄H₁₇Ru* + H*, by C–H scission, and then H₂O leaves to the gas, taking the face's OH with it", "doubts": ["Some of these results are doubtful; see the notes after them."], "sort": "scission of one of its C–H bonds", "lengths_at_its_top_Å": {"C–H, parting": 1.35, "H–O, forming": 1.3, "C–Cu, forming": 1.96}, "reaction_energy_with_the_by_product_in_the_gas_eV": {"r²SCAN+rVV10": -0.49, "rev-vdW-DF2": -0.3, "optB88-vdW": -0.46, "HSE06-D3(BJ)": -0.64, "spread": "0.34 eV (69%)"}, "desorption_barrier_of_the_by_product_eV": {"r²SCAN+rVV10": 0.57, "rev-vdW-DF2": 0.44, "optB88-vdW": 0.49, "HSE06-D3(BJ)": 0.45, "spread": "0.13 eV (23%)"}, "vibrations": "calculated", "log10_prefactor_per_second_at_250_C": 13.5, "notes_on_the_results": {"doubts": ["Its by-product was taken away and the rest relaxed. A short scan of any bond that held it met nothing harder than the reaction itself, but no saddle was searched for, so the rate is an upper limit.", "Its reaction energy is that of a lower form of the product, to which no way was calculated."]}}, "other_reactions": [{"equation": "O–H* + Ru(EtCp)₂ → O–Ru(EtCp)* + EtCpH", "r²SCAN+rVV10": {"reaction_energy_with_the_by_product_in_the_gas_eV": 1.41, "the_same_with_the_product_settled_to_a_lower_form_which_the_rates_do_not_use_eV": 1.22}}, {"equation": "Ru(EtCp)₂ → Ru(EtCp)* + EtCp*", "doubts": ["Some of these results are doubtful; see the notes after them."], "r²SCAN+rVV10": {"reaction_energy_eV": 1.58}, "notes_on_the_results": {"doubts": ["At 250 °C its product mostly falls back.", "Its saddle is very loose, or another motion's."]}}]}, "SiOCH": {"cell": "1.45 nm², 109 atoms before the gas, 1×1 k-points and 540 eV", "whole_molecule": {"held_by": "no bond or hydrogen bond, going by distances", "shortest_distances_Å": {"its C to the face's H": 2.1}, "bader_charge_of_the_bound_molecule_e": 0.03, "binding_energy_eV": {"r²SCAN+rVV10": -0.84, "rev-vdW-DF2": -0.77, "optB88-vdW": -1.1, "HSE06-D3(BJ)": -0.97, "ωB97M-V": -0.9, "spread": "0.33 eV (39%)"}, "vibrations": "calculated", "desorption": {"log10_prefactor_per_second_at_250_C": 17.3, "log10_rate_constant_per_second": {"r²SCAN+rVV10": [8.6, 10.3, 11.4], "rev-vdW-DF2": [9.3, 10.9, 11.9], "optB88-vdW": [5.5, 7.8, 9.3], "HSE06-D3(BJ)": [7.0, 9.0, 10.3], "ωB97M-V": [7.8, 9.6, 10.8], "spread": [3.8, 3.1, 2.6]}}}, "fastest_reaction_by_r²SCAN+rVV10_at_250_C": {"equation": "O–H* + Ru(EtCp)₂ → O–Ru(EtCp)* + EtCpH", "doubts": ["Some of these results are doubtful; see the notes after them."], "sort": "exchange of its EtCp with the face's O–H", "lengths_at_its_top_Å": {"O–H, parting": 1.24, "H–C, forming": 1.35, "Ru–O, forming": 2.17}, "reaction_energy_with_the_by_product_in_the_gas_eV": {"r²SCAN+rVV10": 1.98, "rev-vdW-DF2": 1.89, "optB88-vdW": 1.57, "HSE06-D3(BJ)": 1.96, "ωB97M-V": 2.02, "spread": "0.45 eV (23%)"}, "desorption_barrier_of_the_by_product_eV": {"r²SCAN+rVV10": 1.73, "rev-vdW-DF2": 1.62, "optB88-vdW": 1.71, "HSE06-D3(BJ)": 1.57, "ωB97M-V": 1.57, "spread": "0.16 eV (9%)"}, "vibrations": "calculated", "log10_prefactor_per_second_at_250_C": 12.2, "notes_on_the_results": {"doubts": ["A stretch of its way has no located saddle, and a higher one may lie there."]}}}}, "inhibitor_on_the_clean_surfaces": {"oxidised Cu": {"cell": "1.43 nm², 120 atoms before the gas, 1×1 k-points and 540 eV", "whole_molecule": {"held_by": "1 hydrogen bond between its O and the face's H and 1 hydrogen bond between its H and the face's O", "shortest_distances_Å": {"its O to the face's H": 1.78, "its H to the face's O": 1.92}, "bader_charge_of_the_bound_molecule_e": -0.01, "binding_energy_eV": {"r²SCAN+rVV10": -0.78, "rev-vdW-DF2": -0.67, "optB88-vdW": -0.76, "HSE06-D3(BJ)": -0.74, "spread": "0.11 eV (14%)"}, "vibrations": "calculated", "desorption": {"log10_prefactor_per_second_at_250_C": 16.6, "log10_rate_constant_per_second": {"r²SCAN+rVV10": [8.6, 10.1, 11.1], "rev-vdW-DF2": [9.8, 11.1, 12.0], "optB88-vdW": [8.7, 10.2, 11.2], "HSE06-D3(BJ)": [8.9, 10.4, 11.4], "spread": [1.2, 1.0, 0.9]}}}, "fastest_reaction_by_r²SCAN+rVV10_at_250_C": {"equation": "OH* + EtOH → OEt* + H₂O", "doubts": ["Some of these results are doubtful; see the notes after them."], "sort": "condensation of its O–H with the face's O–H group", "lengths_at_its_top_Å": {"O–H, parting": 1.02, "O–H, forming": 1.53, "Cu–O, forming": 2.27}, "reaction_energy_with_the_by_product_in_the_gas_eV": {"r²SCAN+rVV10": -0.18, "rev-vdW-DF2": -0.14, "optB88-vdW": -0.21, "HSE06-D3(BJ)": -0.19, "spread": "0.07 eV (39%)"}, "desorption_barrier_of_the_by_product_eV": {"r²SCAN+rVV10": 0.53, "rev-vdW-DF2": 0.38, "optB88-vdW": 0.42, "HSE06-D3(BJ)": 0.38, "spread": "0.15 eV (28%)"}, "vibrations": "calculated", "log10_prefactor_per_second_at_250_C": 12.1, "notes_on_the_results": {"doubts": ["Its top is that of an earlier step, on the one way that DFT traced back from its path's start, and another way might be lower."]}}, "other_reactions": [{"equation": "EtOH → OEt* + H*, by O–H scission", "doubts": ["Some of these results are doubtful; see the notes after them."], "notes_on_the_results": {"doubts": ["At 250 °C its product mostly falls back.", "Its reaction energy is that of a lower form of the product, to which no way was calculated."]}}]}, "SiOCH": {"cell": "1.45 nm², 109 atoms before the gas, 1×1 k-points and 540 eV", "whole_molecule": {"held_by": "1 hydrogen bond between its O and the face's H and 1 hydrogen bond between its H and the face's O", "shortest_distances_Å": {"its O to the face's H": 1.7, "its H to the face's O": 2.17}, "bader_charge_of_the_bound_molecule_e": 0.03, "binding_energy_eV": {"r²SCAN+rVV10": -0.77, "rev-vdW-DF2": -0.73, "optB88-vdW": -0.86, "HSE06-D3(BJ)": -0.78, "ωB97M-V": -0.77, "spread": "0.13 eV (17%)"}, "vibrations": "calculated", "desorption": {"log10_prefactor_per_second_at_250_C": 16.5, "log10_rate_constant_per_second": {"r²SCAN+rVV10": [8.6, 10.2, 11.2], "rev-vdW-DF2": [9.2, 10.6, 11.5], "optB88-vdW": [7.6, 9.3, 10.4], "HSE06-D3(BJ)": [8.6, 10.1, 11.1], "ωB97M-V": [8.6, 10.2, 11.2], "spread": [1.6, 1.3, 1.1]}}}, "fastest_reaction_by_r²SCAN+rVV10_at_250_C": {"equation": "OH* + EtOH → OEt* + H₂O", "sort": "condensation of its O–H with the face's O–H group", "lengths_at_its_top_Å": {"O–H, parting": 1.13, "Si–O, parting": 1.86, "H–O, forming": 1.32, "Si–O, forming": 1.79}, "reaction_energy_with_the_by_product_in_the_gas_eV": {"r²SCAN+rVV10": -0.18, "rev-vdW-DF2": -0.18, "optB88-vdW": -0.26, "HSE06-D3(BJ)": -0.2, "ωB97M-V": -0.22, "spread": "0.08 eV (44%)"}, "desorption_barrier_of_the_by_product_eV": {"r²SCAN+rVV10": 0.34, "rev-vdW-DF2": 0.3, "optB88-vdW": 0.35, "HSE06-D3(BJ)": 0.31, "ωB97M-V": 0.31, "spread": "0.05 eV (15%)"}, "vibrations": "calculated and estimated", "log10_prefactor_per_second_at_250_C": 11.6}, "other_reactions": [{"equation": "EtOH → OEt* + H*, by O–H scission, opening one of the face's Si–O bonds", "notes_on_the_results": {"doubts": ["At 250 °C its product mostly falls back."]}}]}}, "inhibitor_layers": {"oxidised Cu": {"form": "a layer of C₂H₅O from EtOH, held by O–Cu bonds, in place of some of the face's OH (EtOH + OH* → C₂H₅O* + H₂O)", "molecules_in_the_cell": 8, "molecules_per_nm2": 5.6, "height_Å": 2.8, "bonds_to_the_face": {"O–Cu": {"for_each_molecule": 2.0, "mean_Å": 1.85}}, "share_of_the_face_hidden_from_above": 0.93, "widest_opening_from_above_Å": 0.6, "widest_opening_with_one_missing_Å": 3.1, "energy_of_adding_the_first_eV": {"r²SCAN+rVV10": -0.18, "rev-vdW-DF2": -0.14, "optB88-vdW": -0.21, "HSE06-D3(BJ)": -0.2, "spread": "0.07 eV (39%)"}, "loss_by_heat": {"equation": "C₂H₅O* → C₂H₄ + OH*", "reaction_energy_with_the_by_product_in_the_gas_eV": {"r²SCAN+rVV10": 0.98, "rev-vdW-DF2": 0.85, "optB88-vdW": 0.93, "HSE06-D3(BJ)": 0.98, "spread": "0.13 eV (13%)"}, "vibrations": "calculated", "log10_rate_per_molecule_per_second": {"r²SCAN+rVV10": [-13.5, -8.3, -4.8], "rev-vdW-DF2": [-13.7, -8.5, -5.0], "optB88-vdW": [-14.4, -9.0, -5.4], "HSE06-D3(BJ)": [-21.6, -14.9, -10.3], "spread": [8.1, 6.6, 5.5]}}, "loss_by_H₂": {"equation": "C₂H₅O* + H₂ → EtOH + H*", "reaction_energy_with_the_by_product_in_the_gas_eV": {"r²SCAN+rVV10": 0.32, "rev-vdW-DF2": 0.25, "optB88-vdW": 0.46, "HSE06-D3(BJ)": 0.2, "spread": "0.26 eV (81%)"}, "vibrations": "calculated", "log10_rate_per_molecule_per_second": {"r²SCAN+rVV10": [-9.5, -7.0, -5.3], "rev-vdW-DF2": [-10.6, -7.9, -6.0], "optB88-vdW": [-11.2, -8.3, -6.4], "HSE06-D3(BJ)": [-10.3, -7.6, -5.8], "spread": [1.7, 1.3, 1.1]}}}, "SiOCH": {"doubts": ["Some of these results are doubtful; see the notes after them."], "height_Å": 2.4, "bonds_to_the_face": {"O–Si": {"for_each_molecule": 1.0, "mean_Å": 1.63}}, "hydrogen_bonds": {"the face's O–H to its O": {"for_each_molecule": 0.4, "mean_Å": 1.77}}, "share_of_the_face_hidden_from_above": 0.6, "widest_opening_from_above_Å": 4.0, "widest_opening_with_one_missing_Å": 4.1, "face's_protons_left_in_the_cell": {"O–H": 7}, "energy_of_adding_the_first_eV": {"r²SCAN+rVV10": -1.29, "rev-vdW-DF2": -1.25, "optB88-vdW": -1.39, "HSE06-D3(BJ)": -1.29, "ωB97M-V": -1.29, "spread": "0.14 eV (11%)"}, "notes_on_the_results": {"doubts": ["By r²SCAN+rVV10 this form wouldn't be taken up in 100 s at 100 Pa and then stay for a second, between 100 and 300 °C, so the layer may not form.", "Its first molecule's energy is -1.29 eV in r²SCAN+rVV10, where the separate calculation of its reactions on the clean face gave -0.85, at another site or in another pose or cell."]}}}, "precursor_on_a_full_layer": {"oxidised Cu": {"cell": "1.43 nm², with 168 atoms in the slab and its layer, 1×1 k-points and a cutoff of 540 eV", "not_searched": ["The layer leaves no site for scission of one of its C–H bonds.", "The clean face's reaction Ru(EtCp)₂ → Ru(EtCp)* + EtCp* wasn't searched here.", "The clean face's reaction O–H* + Ru(EtCp)₂ → O–Ru(EtCp)* + EtCpH wasn't searched here."], "whole_molecule": {"held_by": "no bond or hydrogen bond, going by distances", "shortest_distances_Å": {"its H to an inhibitor's H": 2.15}, "height_of_its_Ru_above_the_undisturbed_layer's_highest_heavy_atom_Å": 3.6, "bader_charge_of_the_bound_molecule_e": 0.01, "binding_energy_eV": {"r²SCAN+rVV10": -0.56, "rev-vdW-DF2": -0.49, "optB88-vdW": -0.78, "HSE06-D3(BJ)": -0.6, "spread": "0.29 eV (52%)"}, "vibrations": "estimated", "desorption": {"log10_rate_constant_per_second": {"r²SCAN+rVV10": [12.9, "at once", "at once"], "rev-vdW-DF2": ["at once", "at once", "at once"], "optB88-vdW": [10.3, 11.8, 12.9], "HSE06-D3(BJ)": [12.4, "at once", "at once"]}}}}, "SiOCH": "It wasn't calculated, since this layer isn't shown to stay at any of these temperatures, by any of the methods."}, "precursor_on_a_layer_with_one_molecule_missing": {"oxidised Cu": {"cell": "1.43 nm², with 162 atoms in the slab and its layer, 1×1 k-points and a cutoff of 540 eV", "not_searched": ["The clean face's reaction Ru(EtCp)₂ → Ru(EtCp)* + EtCp* wasn't searched here.", "The clean face's reaction O–H* + Ru(EtCp)₂ → O–Ru(EtCp)* + EtCpH wasn't searched here."], "whole_molecule": {"held_by": "no bond or hydrogen bond, going by distances", "shortest_distances_Å": {"its H to an inhibitor's H": 2.0}, "height_of_its_Ru_above_the_undisturbed_layer's_highest_heavy_atom_Å": 1.8, "bader_charge_of_the_bound_molecule_e": 0.01, "binding_energy_eV": {"r²SCAN+rVV10": -0.77, "rev-vdW-DF2": -0.58, "optB88-vdW": -0.9, "HSE06-D3(BJ)": -0.78, "spread": "0.32 eV (42%)"}, "vibrations": "estimated", "desorption": {"log10_prefactor_per_second_at_250_C": 18.2, "log10_rate_constant_per_second": {"r²SCAN+rVV10": [10.5, 12.0, 13.0], "rev-vdW-DF2": [12.7, "at once", "at once"], "optB88-vdW": [8.9, 10.7, 11.9], "HSE06-D3(BJ)": [10.3, 11.8, 12.8], "spread": [3.8, null, null]}}}}, "SiOCH": "It wasn't calculated, since this layer isn't shown to stay at any of these temperatures, by any of the methods."}, "comparison": {"about": "These are calculated steps on ideal slabs, and no forecast of whether or where a film grows, even where the methods agree. A rule that we built on such steps called 22 of 50 published cases of selective deposition rightly (44%), where always saying “no selectivity” gets 25. What follows comes from the same states as the rates above. The precursor's uptake is how often an empty site gains it for at least a second. Where the bound molecule stays that long, every collision is assumed to count, less any that a calculated saddle before that state turns back. Otherwise it's the collisions times the chance of its likeliest reaction that leaves its central atom there. It has a range where a product can fall back or carry that atom off, or where the whole molecule, if it ignored its neighbours, would fill most sites but leaves within a second, as the further step that uses that state up takes a second or no time. Where r²SCAN+rVV10 has a by-product leave within that second, its calculated exit is the further step, and gives no range. By our own criterion the inhibitor stays where a lone molecule takes the layer's form within 100 s at 100 Pa, and then can't return to the gas within a second. A form that loses an H to a metal, or an acidic one to a bare metallic nitride's N or a metal's adsorbed O (whose hop to the metal is assumed), stays instead unless it's over 0.2 eV uphill in free energy, with that H adsorbed or gone as H₂ at 0.1 Pa, and always where we lack the H's energy. The layer is then taken to be complete, unless heat removes one of its molecules, or takes one over the top of a scission on a metal (other than a β hydrogen's), within a second, which may only thin it, and the precursor then has no rate. Nor has it where a form that wouldn't last crosses such a top, or loses one of two fragments other than H, sooner than it returns to the gas. Otherwise, where no form stays the surface is taken to be clean, though a few molecules may still break there, and where only another form does, whose layer wasn't calculated, the precursor has no rate. A layer is full by our own cut-off on what a further molecule gains, and a missing molecule's site is as it was before the inhibitor came. Further bonds, cross-links and reactions of a molecule's leftover ligands are left out, and only a few sorts of loss were searched. A form that has given off a by-product is assumed not to return, though on a hydroxylated oxide it might, by taking a neighbouring OH's proton.", "the_inhibitor's_fate": {"oxidised Cu": {"r²SCAN+rVV10": ["stays", "stays", "stays"], "rev-vdW-DF2": ["stays", "stays", "stays"], "optB88-vdW": ["stays", "stays", "stays"], "HSE06-D3(BJ)": ["stays", "stays", "stays"]}, "SiOCH": {"r²SCAN+rVV10": ["has no known fate (its layer's energies and a lone molecule's disagree)", "has no known fate (its layer's energies and a lone molecule's disagree)", "doesn't stay"], "rev-vdW-DF2": ["doesn't stay by the paths that were found", "has no known fate (its layer's energies and a lone molecule's disagree)", "doesn't stay"], "optB88-vdW": ["has no known fate (its layer's energies and a lone molecule's disagree)", "has no known fate (its layer's energies and a lone molecule's disagree)", "doesn't stay"], "HSE06-D3(BJ)": ["has no known fate (its layer's energies and a lone molecule's disagree)", "has no known fate (its layer's energies and a lone molecule's disagree)", "doesn't stay"], "ωB97M-V": ["has no known fate (its layer's energies and a lone molecule's disagree)", "has no known fate (its layer's energies and a lone molecule's disagree)", "doesn't stay"]}}, "log10_of_the_precursor's_uptake_on_oxidised Cu_over_that_on_SiOCH": {"without the inhibitor": {"r²SCAN+rVV10": ["9.0 to 12.9", 9.8, 7.6], "rev-vdW-DF2": ["6.9 to 9.8", 7.1, 5.4], "optB88-vdW": ["4.8 to 8.5", 6.1, 4.5], "HSE06-D3(BJ)": ["10.4 to 22.8", 10.2, 8.0], "spread": [14.3, 4.1, 3.5]}}, "at_250_C": {"the inhibitor": "By r²SCAN+rVV10, on oxidised Cu the inhibitor stays, and on SiOCH it has no known fate (its layer's energies and a lone molecule's disagree). On SiOCH the inhibitor would react in about 10^4.2 s, so a longer dose or a slightly lower barrier would leave some of it. ", "without the inhibitor": "By r²SCAN+rVV10, on oxidised Cu the precursor is taken up by reacting (Ru(EtCp)₂ → C₁₄H₁₇Ru* + H*, by C–H scission, and then H₂O leaves to the gas, taking the face's OH with it), at about 10^-5 s⁻¹. On oxidised Cu part of that reaction's way has no calculated top, so the rate may be too high. On SiOCH the precursor is taken up by reacting (O–H* + Ru(EtCp)₂ → O–Ru(EtCp)* + EtCpH), at under 10^-10 s⁻¹. On SiOCH part of that reaction's way has no calculated top, so the rate may be too high. Its calculated uptake is at least tenfold faster on oxidised Cu by all 4 methods. It's under 10^-4 s⁻¹ on both by all 4 methods."}}, "run_times": {"about": "Measured hours of all the calculations that this pair draws on, most of which other records share. A card is a GPU.", "programs": ["dft", "dft", "PET-MAD-S 1.6.0", "simple-dftd3 1.7"], "r²SCAN+rVV10": {"core_hours": 874.94, "card_hours": 0.04}, "rev-vdW-DF2": {"core_hours": 40.69}, "optB88-vdW": {"core_hours": 52.41}, "HSE06-D3(BJ)": {"core_hours": 218.03, "card_hours": 0.24}, "ωB97M-V": {"core_hours": 0.48, "card_hours": 0.19}, "searches, and other runs": {"core_hours": 468.86, "card_hours": 0.33}}}